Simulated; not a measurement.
{"formula": "RbYSe2", "space_group": "P6_3/mmc", "property": "orbital make-up of the electronic states", "method": {"name": "r²SCAN+rVV10, with Löwdin's projections of the states", "program": "our DFT code", "known_error": "In our tests on 61 crystals, our DFT code and VASP agreed within 0.05 eV on a centre and 1 point on a share nine times in ten, but another choice of orbitals often changes a share by 10 to 60% of itself, and typically moves a centre by 0.1 eV, or by 0.3 for an early metal's d and 0.7 for a metal's p."}, "notes": ["Our DFT code projects the states on free atoms' orbitals, made orthogonal by Löwdin's method, and our own script averages over energy, so counts and shares are approximate.", "A shell's centre is the mean energy of the middle 80% of its filled states, over all its element's atoms, and its marks are the means around their 10% and 90% points. Its count includes its share of the bonds, so a formally empty shell has one too.", "Energies are from the valence-band top, and states are counted down to −17 eV. A shell may have gaps between its marks, so its centre is a mean and needn't be a level. Weight in a distant band can pull a mark far out, and the centre too.", "The shares of the highest filled and the lowest empty state are means over any states that are degenerate with them. Those within 0.3 eV can differ, since a flatter band nearby can outweigh that state.", "The rest of the states lies in shells that aren't named, such as most elements' outer s, or in no orbital, as between the atoms. Most metals' empty p shells aren't projected on, so their neighbours' counts and shares take in part of that weight.", "The d shell of Y is wide enough to take in part of the neighbours' states, so its weight in the filled states can be too high.", "These states are calculated without spin–orbit coupling, which would split Rb 4p and Se 4p.", "The remaining notes are on the crystal's structure and ground state.", "The gap in r²SCAN+rVV10 is typically 20 to 30% too narrow, by our tests."], "structure": {"cell": {"a": 4.195, "c": 15.813}, "sites": [["Rb", "2c", "1/3", "2/3", 0.25], ["Y", "2a", 0, 0, 0], ["Se", "4f", "1/3", "2/3", 0.5989]], "relaxed_in": "r²SCAN+rVV10", "starting_structure": "a calculated one from the Alexandria database"}, "values": {"filled_shells": {"Rb 4p": {"electrons_per_atom": 6.0, "centre_eV": -10.47, "lower_mark_eV": -11.0, "upper_mark_eV": -10.3}, "Y 4d": {"electrons_per_atom": 1.7, "centre_eV": null, "lower_mark_eV": null, "upper_mark_eV": -1.1}, "Se 4p": {"electrons_per_atom": 4.9, "centre_eV": -1.47, "lower_mark_eV": -2.6, "upper_mark_eV": -0.5}}, "shares_within_0.3_eV_of_the_valence_band_top_percent": {"Se 4p": 95, "Y 4d": 2, "the rest": 2}, "shares_within_0.3_eV_of_the_conduction_band_bottom_percent": {"Y 4d": 75, "Se 4p": 7, "the rest": 18}, "shares_of_the_highest_filled_state_percent": {"Se 4p": 99, "the rest": 1}, "shares_of_the_lowest_empty_state_percent": {"Y 4d": 75, "Se 4p": 6, "the rest": 19}}, "ground_state": {"method": "r²SCAN+rVV10", "program": "our DFT code", "energy_above_hull_meV_per_atom": 0, "magnetic_order": "none"}, "notes_on_the_results": {"notes": ["Part of Y 4d lies far down, among the s bands, which pull its lower mark down to −10.5 eV, and can pull its centre too, which comes out at −2.51 eV, so neither is given as a value.", "The highest energy at which Rb 4p holds most of the states is −10.06 eV, and the next band begins 6.90 eV above that."]}, "run_times": {"this_property": ["Our DFT code, r²SCAN+rVV10 single point with density of states (8 atoms, 147 k-points, 900-point k-mesh for the density of states): 18 s on 16 vCPUs (Intel Xeon)."]}}